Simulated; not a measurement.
{"formula": "YPd2Bi", "space_group": "Pmmn", "property": "electric field gradients and quadrupole couplings", "method": {"name": "r²SCAN", "program": "our DFT code", "known_error": "In our tests on 74 crystals, 83 quadrupole couplings of various elements lay typically 10% from the measured ones, and within 25% four times in five, though small ones can be far off."}, "notes": ["The gradients are for atoms at rest. Vzz is the tensor's principal value of largest size. A coupling is the size of eQVzz/h, for the isotope's tabulated quadrupole moment Q (Stone, IAEA, INDC(NDS)-0833, 2021, and for Bi arXiv:2503.19488). The gradients are calculated with harder PAW data than usual, which can change the gradients at elements other than Bi by about a tenth.", "Spin–orbit coupling is left out, which can move the gradients at and beside Bi. In our tests it moved some heavy elements' by next to nothing, and Bi's in Bi₂Se₃ by over half.", "The gradient at Pd is what is left of large parts that cancel. In our repeats of gradients over 0.3 × 10²¹ V/m² that passed our other checks, our DFT code's and VASP's sizes differed by over a quarter at 3 of 36 sites of Pd and 12 of 55 of Pt."], "caution": "Some of these results are doubtful; see the notes after them.", "structure": {"origin_choice": 2, "cell": {"a": 4.973, "b": 6.489, "c": 5.075}, "sites": [["Y", "2a", 0.25, 0.25, 0.2129], ["Pd", "4e", 0.25, 0.0058, 0.687], ["Bi", "2b", 0.25, 0.75, 0.2186]], "relaxed_in": "r²SCAN", "starting_structure": "a calculated one from the Alexandria database"}, "values": {"sites": {"Y": {"Vzz_1e21_V_per_m2": 1.85, "asymmetry": 0.22}, "Pd": {"Vzz_1e21_V_per_m2": 3.88, "asymmetry": 0.0, "isotope": "105Pd", "quadrupole_coupling_size_MHz": 62.0, "highest_NQR_line_MHz": 18.6}, "Bi": {"Vzz_1e21_V_per_m2": -29.9, "asymmetry": 0.13, "Vzz_axis": "along b (towards a neighbouring Y)", "isotope": "209Bi", "quadrupole_coupling_size_MHz": 305, "highest_NQR_line_MHz": 50.8}}}, "ground_state": {"method": "r²SCAN", "program": "our DFT code", "energy_above_hull_meV_per_atom": 99, "magnetic_order": "none"}, "notes_on_the_results": {"notes": ["By Löwdin's projections, Bi's p orbital along the axis of Vzz holds 1.25 electrons, and the two across it 1.16 each on average. These counts move charge from anions to cations, so they compare only between sites with like neighbours, and to about 0.03 electron. In our tests an imbalance of under 0.2 electron followed the gradient poorly.", "At Y and Pd, a coarser mesh of k-points may change the gradient by up to a quarter, or by 0.04 × 10²¹ V/m² where it is small."]}, "run_times": {"this_property": ["Our DFT code, r²SCAN single point with electric field gradients, 2 runs (8 atoms, 800 eV cutoff): 30 s (1,134 k-points) and 82 s (2,376 k-points) on 16 vCPUs (Intel Xeon).", "Our DFT code, r²SCAN single point (8 atoms, 500 k-points): 15 s on 4 vCPUs (AMD EPYC).", "Together these used 31 vCPU-minutes."]}}